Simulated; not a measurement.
{"series": "On chlorides, heavier halides and chlorinated surfaces, a metal atom takes as many HCOO as its valence", "what_changes": "the surface", "about": "These values are gathered from the members' own records, and the series may have further members that aren't given here. A pair of members is compared in the methods that have both. The methods disagree on it if two put it in opposite orders, each by more than any stated margin, and it's otherwise too close to tell if one is within that margin. Signs are counted likewise. A percentage is null where the mean size is within the margin. Agreement between methods doesn't show that they're right.", "quantities": [{"quantity": "the energy to take up the last ligand from its acid, in eV"}, {"quantity": "the energy for the atom to leave with its ligands, in eV"}, {"quantity": "the energy of the whole removal from this site, in eV"}, {"quantity": "the energy of the whole removal from the bulk crystal, in eV", "methods_and_checks": ["A model of a step in thermal atomic layer etching. Materials and reagents are varied systematically, so this pair needn't be a known or workable etch. Each value is the energy of its equation's right side less the left, so a large positive one is a very unfavourable step. What isn't in square brackets is a gas. Each gas is the one written molecule, though some would condense or form dimers, as those of Al and Ga do strongly. Plane-wave PAW DFT, with no zero-point terms. Learned potentials proposed the structures, r²SCAN+rVV10 converged them, and any other method is a single point on those. RPBE has no dispersion term, so can put a state that dispersion binds, as it does a large adsorbed molecule, far too high. This sort missed our check against the temperatures at which chlorosilanes and TiCl₄ begin to etch fluoride powders, which tests only an order. Over 17 cases, the energy of an atom's whole removal from one flat face in r²SCAN+rVV10 put 28 of 38 like pairs (74%) in the measured order, where the mark was 75% and chance gives 50%. Those cases rest on seven slabs, and no other ligand or sort of surface was tested. With two or more ligands on the atom, one search alone can miss a far lower form. "], "members": [{"member": "AgCl(100)", "note": "[Ag's share of the crystal] + HCOOH → Ag(HCOO) + HCl. It doesn't depend on the face. Its own record lists a doubt.", "r²SCAN+rVV10": 3.06, "HSE06-D3(BJ)": 3.09, "rev-vdW-DF2": 2.61, "RPBE": 1.66, "ωB97M-V": 2.94}, {"member": "CoCl₂(10-14)", "note": "[Co's share of the crystal] + 2 HCOOH → Co(HCOO)₂ + 2 HCl. It doesn't depend on the face. RPBE is less sure here.", "r²SCAN+rVV10": 2.67, "HSE06-D3(BJ)": 2.76, "rev-vdW-DF2": 2.44, "RPBE": 1.49, "ωB97M-V": 2.67}, {"member": "CoCl₂(10-14) with one added CoCl₂ unit", "note": "[Co's share of the crystal] + 2 HCOOH → Co(HCOO)₂ + 2 HCl. It doesn't depend on the face. RPBE is less sure here.", "r²SCAN+rVV10": 2.67, "HSE06-D3(BJ)": 2.76, "rev-vdW-DF2": 2.44, "RPBE": 1.49, "ωB97M-V": 2.67}, {"member": "CuCl(110)", "note": "[Cu's share of the crystal] + HCOOH → Cu(HCOO) + HCl. It doesn't depend on the face. Its own record lists a doubt.", "r²SCAN+rVV10": 3.35, "HSE06-D3(BJ)": 3.31, "rev-vdW-DF2": 2.91, "RPBE": 2.12, "ωB97M-V": 3.0}, {"member": "CuCl₂(001)", "note": "[Cu's share of the crystal] + 2 HCOOH → Cu(HCOO)₂ + 2 HCl. It doesn't depend on the face.", "r²SCAN+rVV10": 2.16, "HSE06-D3(BJ)": 2.34, "rev-vdW-DF2": 1.98, "RPBE": 1.12}, {"member": "LaCl₃(10-10)", "note": "[La's share of the crystal] + 3 HCOOH → La(HCOO)₃ + 3 HCl. It doesn't depend on the face.", "r²SCAN+rVV10": 3.14, "HSE06-D3(BJ)": 3.43, "rev-vdW-DF2": 2.8, "RPBE": 1.46, "ωB97M-V": 3.34}, {"member": "MgCl₂(10-14)", "note": "[Mg's share of the crystal] + 2 HCOOH → Mg(HCOO)₂ + 2 HCl. It doesn't depend on the face.", "r²SCAN+rVV10": 2.23, "HSE06-D3(BJ)": 2.41, "rev-vdW-DF2": 1.97, "RPBE": 1.25, "ωB97M-V": 2.27}, {"member": "MnCl₂(10-14)", "note": "[Mn's share of the crystal] + 2 HCOOH → Mn(HCOO)₂ + 2 HCl. It doesn't depend on the face.", "r²SCAN+rVV10": 2.66, "HSE06-D3(BJ)": 2.86, "rev-vdW-DF2": 2.33, "RPBE": 1.49, "ωB97M-V": 2.76}, {"member": "NiCl₂(10-14)", "note": "[Ni's share of the crystal] + 2 HCOOH → Ni(HCOO)₂ + 2 HCl. In r²SCAN+rVV10 another spin of Ni(HCOO)₂ lies within 0.3 eV, which the other methods didn't calculate and may prefer. It doesn't depend on the face.", "r²SCAN+rVV10": 2.95, "HSE06-D3(BJ)": 3.01, "rev-vdW-DF2": 2.71, "RPBE": 1.7, "ωB97M-V": 2.94}, {"member": "δ-ZnCl₂(100)", "note": "[Zn's share of the crystal] + 2 HCOOH → Zn(HCOO)₂ + 2 HCl. It doesn't depend on the face.", "r²SCAN+rVV10": 2.41, "HSE06-D3(BJ)": 2.56, "rev-vdW-DF2": 2.17, "RPBE": 1.49, "ωB97M-V": 2.41}], "agreement": {"margin": 0.03, "all methods but RPBE": {"on_each_member's_sign": {"agree": 10, "disagree": 0}, "on_each_pair's_order": {"agree": 39, "disagree": 4, "too_close_to_tell": 2}}, "all methods": {"on_each_member's_sign": {"agree": 10, "disagree": 0}, "on_each_pair's_order": {"agree": 30, "disagree": 6, "too_close_to_tell": 9}}, "HSE06-D3(BJ) against r²SCAN+rVV10": {"on_each_member's_sign": {"agree": 10, "disagree": 0}, "on_each_pair's_order": {"agree": 41, "disagree": 1, "too_close_to_tell": 3}, "mean_difference": 0.123, "mean_absolute_difference_as_percent_of_the_mean_size": 4.8, "mean_absolute_difference_in_changes_between_members_as_percent_of_their_mean_size": 24.0}, "rev-vdW-DF2 against r²SCAN+rVV10": {"on_each_member's_sign": {"agree": 10, "disagree": 0}, "on_each_pair's_order": {"agree": 40, "disagree": 1, "too_close_to_tell": 4}, "mean_difference": -0.294, "mean_absolute_difference_as_percent_of_the_mean_size": 10.8, "mean_absolute_difference_in_changes_between_members_as_percent_of_their_mean_size": 22.4}, "ωB97M-V against r²SCAN+rVV10": {"on_each_member's_sign": {"agree": 9, "disagree": 0}, "on_each_pair's_order": {"agree": 31, "disagree": 1, "too_close_to_tell": 4}, "mean_difference": -0.0156, "mean_absolute_difference_as_percent_of_the_mean_size": 3.3, "mean_absolute_difference_in_changes_between_members_as_percent_of_their_mean_size": 38.2}, "RPBE against r²SCAN+rVV10": {"on_each_member's_sign": {"agree": 10, "disagree": 0}, "on_each_pair's_order": {"agree": 32, "disagree": 3, "too_close_to_tell": 10}, "mean_difference": -1.2, "mean_absolute_difference_as_percent_of_the_mean_size": 44.1, "mean_absolute_difference_in_changes_between_members_as_percent_of_their_mean_size": 51.9}}}]}